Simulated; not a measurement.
{"series": "Capture at the levels of C_O–H_i in monoclinic HfO₂", "what_changes": "the charge", "about": "These values are gathered from the members' own records, and the series may have further members that aren't given here. A pair of members is compared in the methods that have both. The methods disagree on it if two put it in opposite orders, each by more than any stated margin, and it's otherwise too close to tell if one is within that margin. Signs are counted likewise. A percentage is null where the mean size is within the margin. Agreement between methods doesn't show that they're right.", "quantities": [{"quantity": "the level above the valence band, in eV", "methods_and_checks": ["DFT, in supercells of 120 to 224 sites, with the screened hybrid HSE06, r²SCAN with 1/ε∞ of exact exchange (DD-r²SCAN), the middle-range hybrid HISS and plain r²SCAN. Each has its own band edges and its own curves, along the line between the two charges' minima. A small v is a vacancy. HSE06's levels passed their lab check, missing 55 measured ones, mostly in Si, Ge and GaN, by 0.13 eV on average (10% of the gap), while HISS's and r²SCAN's failed it. HSE06's differences within a host missed by 0.14 eV, nearly their own mean size, its only three in oxides were about 0.4 eV too shallow, and no gate oxide or silicon nitride was checked."], "members": [{"member": "(+2/+1)", "note": "It lies on site 2 of O's 2 kinds (3 Hf at a mean 2.08 Å in the crystal). +2 is never the stable charge. Its own record has further notes. In C_O–H_i(+2), C has left its site. In C_O–H_i(+1), C has left its site.", "HSE06": 2.45, "DD-r²SCAN": 2.95, "HISS": 3.04, "r²SCAN": 1.74}, {"member": "(+1/0)", "note": "It lies on site 2 of O's 2 kinds (3 Hf at a mean 2.08 Å in the crystal). 0 is never the stable charge. Its own record has further notes. In C_O–H_i(+1), C has left its site.", "DD-r²SCAN": 3.41, "HISS": 3.69, "r²SCAN": 2.17}, {"member": "(0/-1)", "note": "It lies on site 1 of O's 2 kinds (4 Hf at a mean 2.20 Å in the crystal). 0 is never the stable charge. Its own record has further notes.", "HSE06": 2.59, "DD-r²SCAN": 3.13, "HISS": 3.25, "r²SCAN": 1.91}, {"member": "(-2/-3)", "note": "It lies on site 1 of O's 2 kinds (4 Hf at a mean 2.20 Å in the crystal). -2 is never the stable charge. Its own record has further notes."}]}, {"quantity": "the mean of the two charges' relaxation energies, in eV"}, {"quantity": "the classical barrier to capturing an electron, in eV, where the level is in the gap and the curves give one under 2.5", "methods_and_checks": ["DFT, in supercells of 120 to 224 sites, with the screened hybrid HSE06, r²SCAN with 1/ε∞ of exact exchange (DD-r²SCAN), the middle-range hybrid HISS and plain r²SCAN. Each has its own band edges and its own curves, along the line between the two charges' minima. A small v is a vacancy. These missed their lab check: half of 16 in HSE06 were 0.12 to 2.3 eV where the measured activation energy is under 0.09, so a high one doesn't show that the real capture is slow."], "members": [{"member": "(+2/+1)", "note": "It lies on site 2 of O's 2 kinds (3 Hf at a mean 2.08 Å in the crystal). +2 is never the stable charge. Its own record has further notes. In C_O–H_i(+2), C has left its site. In C_O–H_i(+1), C has left its site."}, {"member": "(+1/0)", "note": "It lies on site 2 of O's 2 kinds (3 Hf at a mean 2.08 Å in the crystal). 0 is never the stable charge. Its own record has further notes. In C_O–H_i(+1), C has left its site. HSE06's, DD-r²SCAN's, HISS's and r²SCAN's rest on an extended curve.", "DD-r²SCAN": 0.06}, {"member": "(0/-1)", "note": "It lies on site 1 of O's 2 kinds (4 Hf at a mean 2.20 Å in the crystal). 0 is never the stable charge. Its own record has further notes."}, {"member": "(-2/-3)", "note": "It lies on site 1 of O's 2 kinds (4 Hf at a mean 2.20 Å in the crystal). -2 is never the stable charge. Its own record has further notes."}]}, {"quantity": "the classical barrier to capturing a hole, in eV, where the level is in the gap and the curves give one under 2.5", "methods_and_checks": ["DFT, in supercells of 120 to 224 sites, with the screened hybrid HSE06, r²SCAN with 1/ε∞ of exact exchange (DD-r²SCAN), the middle-range hybrid HISS and plain r²SCAN. Each has its own band edges and its own curves, along the line between the two charges' minima. A small v is a vacancy. These missed their lab check: half of 16 in HSE06 were 0.12 to 2.3 eV where the measured activation energy is under 0.09, so a high one doesn't show that the real capture is slow."], "members": [{"member": "(+2/+1)", "note": "It lies on site 2 of O's 2 kinds (3 Hf at a mean 2.08 Å in the crystal). +2 is never the stable charge. Its own record has further notes. In C_O–H_i(+2), C has left its site. In C_O–H_i(+1), C has left its site."}, {"member": "(+1/0)", "note": "It lies on site 2 of O's 2 kinds (3 Hf at a mean 2.08 Å in the crystal). 0 is never the stable charge. Its own record has further notes. In C_O–H_i(+1), C has left its site. HSE06's is not found, as the level stops moving.", "r²SCAN": 0.03}, {"member": "(0/-1)", "note": "It lies on site 1 of O's 2 kinds (4 Hf at a mean 2.20 Å in the crystal). 0 is never the stable charge. Its own record has further notes. r²SCAN's rests on an extended curve."}, {"member": "(-2/-3)", "note": "It lies on site 1 of O's 2 kinds (4 Hf at a mean 2.20 Å in the crystal). -2 is never the stable charge. Its own record has further notes. HSE06's, DD-r²SCAN's, HISS's and r²SCAN's rest on an extended curve."}]}]}